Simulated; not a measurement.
{"series": "Au in place of Si at the dislocations of Si", "what_changes": "the dislocation", "about": "These values are gathered from the members' own records, and the series may have further members that aren't given here. A pair of members is compared in the methods that have both. The methods disagree on it if two put it in opposite orders, each by more than any stated margin, and it's otherwise too close to tell if one is within that margin. Signs are counted likewise. A percentage is null where the mean size is within the margin. Agreement between methods doesn't show that they're right.", "quantities": [{"quantity": "the binding energy at the best place found, with the Fermi level at mid-gap unless a note says otherwise, in eV (positive for attraction)", "methods_and_checks": ["Plane-wave PAW DFT, on periodic arrays of dislocations 1 to 4 nm apart. r²SCAN relaxed the structures, and the other methods are single points. This kind of calculation missed its small check against measurements. In Si, r²SCAN binds neutral O 44% and neutral B 90% more strongly than measured, and neutral Au 53% more weakly, though measurements average over sites. A weaker check of sites, mostly against images of nitride alloys, passed with 9 of 10: in eight cases in GaN, AlN and diamond (four from one experiment) r²SCAN puts the solute on the observed side of the core, as its size alone would, and in GaN it picks the dislocation that gathers more Al, but not the one that gathers more Mg. Binding energies in other hosts, and the charge levels, are unchecked."], "members": [{"member": "30° Shockley partial", "note": "Its charge is −1 at the core and 0 in the perfect crystal. Its record lists doubts.", "r²SCAN": 1.4, "HSE06": 1.52, "dielectric-dependent r²SCAN hybrid": 1.44}, {"member": "90° Shockley partial (double period)", "note": "Its charge is −1 at the core and 0 in the perfect crystal. Its record lists doubts.", "r²SCAN": 1.35, "HSE06": 1.46, "dielectric-dependent r²SCAN hybrid": 1.39}, {"member": "90° Shockley partial (single period)", "note": "Its record lists doubts.", "r²SCAN": 1.48, "HSE06": 1.6, "dielectric-dependent r²SCAN hybrid": 1.52}, {"member": "Frank partial of interstitial type", "note": "Its charge is −1 at the core and 0 in the perfect crystal.", "r²SCAN": 2.02, "HSE06": 2.18, "dielectric-dependent r²SCAN hybrid": 2.08}, {"member": "Frank partial of vacancy type", "note": "Its charge is −1 at the core and 0 in the perfect crystal.", "r²SCAN": 2.2, "HSE06": 2.35, "dielectric-dependent r²SCAN hybrid": 2.26}, {"member": "perfect 60° dislocation (glide set)", "note": "In r²SCAN the clean cell would itself take up charge at that Fermi level, so the neutral line isn't the true reference there.", "r²SCAN": 1.59, "HSE06": 1.74, "dielectric-dependent r²SCAN hybrid": 1.65}, {"member": "Lomer edge dislocation", "note": "Its charge is −1 at the core and 0 in the perfect crystal. Its record lists doubts.", "r²SCAN": 1.17, "HSE06": 1.25, "dielectric-dependent r²SCAN hybrid": 1.18}, {"member": "perfect screw dislocation (glide set)", "r²SCAN": 1.57, "HSE06": 1.69, "dielectric-dependent r²SCAN hybrid": 1.6}], "agreement": {"margin": 0.03, "all methods": {"on_each_member's_sign": {"agree": 8, "disagree": 0}, "on_each_pair's_order": {"agree": 27, "disagree": 0, "too_close_to_tell": 1}}, "HSE06 against r²SCAN": {"on_each_member's_sign": {"agree": 8, "disagree": 0}, "on_each_pair's_order": {"agree": 27, "disagree": 0, "too_close_to_tell": 1}, "mean_difference": 0.126, "mean_absolute_difference_as_percent_of_the_mean_size": 7.9, "mean_absolute_difference_in_changes_between_members_as_percent_of_their_mean_size": 7.6}, "dielectric-dependent r²SCAN hybrid against r²SCAN": {"on_each_member's_sign": {"agree": 8, "disagree": 0}, "on_each_pair's_order": {"agree": 27, "disagree": 0, "too_close_to_tell": 1}, "mean_difference": 0.0425, "mean_absolute_difference_as_percent_of_the_mean_size": 2.7, "mean_absolute_difference_in_changes_between_members_as_percent_of_their_mean_size": 5.0}}}]}